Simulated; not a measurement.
{"formula": "K3NaH4", "space_group": "Cmmm", "property": "orbital make-up of the electronic states", "method": {"name": "r²SCAN, with Löwdin's projections of the states", "program": "our DFT code", "known_error": "In our tests on 61 crystals, our DFT code and VASP agreed within 0.05 eV on a centre and 1 point on a share nine times in ten, but another choice of orbitals often changes a share by 10 to 60% of itself, and typically moves a centre by 0.1 eV, or by 0.3 for an early metal's d and 0.7 for a metal's p."}, "notes": ["Our DFT code projects the states on free atoms' orbitals, made orthogonal by Löwdin's method, and our own script averages over energy, so counts and shares are approximate.", "A shell's centre is the mean energy of the middle 80% of its filled states, over all its element's atoms, and its marks are the means around their 10% and 90% points. Its count includes its share of the bonds, so a formally empty shell has one too.", "Energies are from the valence-band top, and states are counted down to −12 eV, or −17 for K 3p. A shell may have gaps between its marks, so its centre is a mean and needn't be a level. Weight in a distant band can pull a mark far out, and the centre too.", "The shares of the highest filled and the lowest empty state are means over any states that are degenerate with them. Those within 0.3 eV can differ, since a flatter band nearby can outweigh that state.", "The remaining notes are on the crystal's structure and ground state.", "The gap in r²SCAN is typically 20 to 30% too narrow, by our tests."], "caution": "Some of these results are doubtful; see the notes after them.", "values": {"filled_shells": {"K 3p": {"electrons_per_atom": 6.0, "centre_eV": -12.84, "lower_mark_eV": -13.2, "upper_mark_eV": -12.6}, "H 1s": {"electrons_per_atom": 1.6, "centre_eV": -0.43, "lower_mark_eV": -1.2, "upper_mark_eV": -0.1}}, "shares_within_0.3_eV_of_the_valence_band_top_percent": {"H 1s": 92, "the rest": 8}, "shares_within_0.3_eV_of_the_conduction_band_bottom_percent": {"H 1s": 3, "the rest": 97}, "shares_of_the_highest_filled_state_percent": {"H 1s": 94, "the rest": 6}, "shares_of_the_lowest_empty_state_percent": {"the rest": 100}}, "structure": {"cell": {"a": 7.746, "b": 10.899, "c": 3.865}, "sites": [["K", "2a", 0, 0, 0], ["K", "4f", 0.25, 0.25, 0.5], ["Na", "2b", 0.5, 0, 0], ["H", "4h", 0.2663, 0, 0.5], ["H", "4i", 0, 0.2621, 0]], "relaxed_in": "r²SCAN", "starting_structure": "a calculated one from the Alexandria database"}, "ground_state": {"method": "r²SCAN", "program": "our DFT code", "energy_above_hull_meV_per_atom": 30, "magnetic_order": "none"}, "notes_on_the_results": {"notes": ["The highest energy at which K 3p holds most of the states is −12.53 eV, and the next band begins 10.25 eV above that.", "The rest of the states lies in shells that aren't named, such as most elements' outer s, or in no orbital, as between the atoms. At the conduction-band bottom it is so large that the named shells are a poor description. Most metals' empty p shells aren't projected on, so their neighbours' counts and shares take in part of that weight."]}, "run_times": {"this_property": ["Our DFT code, r²SCAN single point with density of states (8 atoms, 112 k-points, 1,134-point k-mesh for the density of states): 13 s on 16 vCPUs (Intel Xeon)."]}}